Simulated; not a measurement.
{"formula": "Y6AgGe2S14", "space_group": "P1", "property": "Bader charges", "method": {"name": "r²SCAN, with Bader's analysis of the density", "program": "our DFT code", "known_error": "In our tests on over 100 crystals, our DFT code's and VASP's mean charges of an element differed by 0.01 e in the median, and by about 0.3 e at most, in perchlorates, where our DFT code's match a calculation with all the electrons."}, "notes": ["Sites are numbered by element in the order of the structure's list, and are given only where an element's atoms differ by 0.05 e or more.", "A Bader charge is not an oxidation state: in a salt it's usually smaller, and in an alloy it also counts how the atoms share the space.", "Our own script averages the atoms' charges, and gives any maximum of the density on a bond between two like atoms of a non-metal or metalloid to those atoms.", "The remaining notes are on the crystal's structure and ground state.", "r²SCAN can choose the wrong magnetic order, or give one to a crystal that really has none."], "caution": "The crystal's structure or ground state is in some doubt; see the notes after the results.", "values": {"mean_charges_e": {"Ag": 0.48, "Y": 2.05, "Ge": 1.44, "S": -1.12}, "charges_of_unlike_sites_e": {"S1": -1.06, "S2": -1.05, "S3": -1.06, "S4": -1.16, "S5": -1.16, "S6": -1.27, "S7": -1.07, "S8": -1.06, "S9": -1.05, "S10": -1.05, "S11": -1.28, "S12": -1.18, "S13": -1.18, "S14": -1.06}, "mean_basin_volumes_Å3": {"Ag": 16.0, "Y": 14.6, "Ge": 11.7, "S": 25.8}}, "structure": {"cell": {"a": 5.81, "b": 9.755, "c": 9.868, "alpha": 60.74, "beta": 89.52, "gamma": 89.94}, "sites": [["Ag", "1a", 0, 0, 0], ["Y", "1a", 0.2899, 0.6461, 0.1331], ["Y", "1a", 0.2934, 0.1322, 0.219], ["Y", "1a", 0.2959, 0.2247, 0.6342], ["Y", "1a", 0.7895, 0.3577, 0.8617], ["Y", "1a", 0.7907, 0.8687, 0.7747], ["Y", "1a", 0.7949, 0.7736, 0.3613], ["Ge", "1a", 0.3698, 0.6699, 0.6651], ["Ge", "1a", 0.876, 0.3319, 0.3313], ["S", "1a", 0.0352, 0.4809, 0.4182], ["S", "1a", 0.0361, 0.0973, 0.4743], ["S", "1a", 0.0364, 0.4204, 0.098], ["S", "1a", 0.2395, 0.2525, 0.8964], ["S", "1a", 0.2399, 0.9029, 0.8441], ["S", "1a", 0.2553, 0.8354, 0.2686], ["S", "1a", 0.4995, 0.3366, 0.3256], ["S", "1a", 0.5268, 0.5812, 0.8986], ["S", "1a", 0.5319, 0.5182, 0.5818], ["S", "1a", 0.5319, 0.9047, 0.5221], ["S", "1a", 0.7441, 0.1652, 0.7287], ["S", "1a", 0.7587, 0.0959, 0.1561], ["S", "1a", 0.7621, 0.7456, 0.0959], ["S", "1a", 0.9937, 0.6654, 0.6683]], "relaxed_in": "r²SCAN", "starting_structure": "a calculated one from the Materials Project"}, "ground_state": {"method": "r²SCAN", "program": "our DFT code", "energy_above_hull_meV_per_atom": 24, "magnetic_order": "antiferromagnetic"}, "notes_on_the_results": {"notes": ["The remaining notes are on the crystal's structure and ground state.", "The crystal's relaxation began in space group P3 with 23 atoms in the primitive cell, and didn't keep that symmetry.", "In r²SCAN, a gap as narrow as this crystal's is often half the real one, or less."]}, "run_times": {"this_property": ["Our DFT code, r²SCAN single point with Bader charges (46 atoms, 48 k-points, spin-polarised): 4.5 min on 16 vCPUs (AMD EPYC)."]}}